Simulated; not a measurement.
{"formula": "YbRh3B2", "space_group": "P6/mmm", "property": "phonon-limited electrical resistivity", "method": {"name": "An attempt at harmonic phonons and their coupling to each spin's electrons by linear response in PBEsol, without spin–orbit coupling", "program": "dft", "known_error": "It leaves out magnons and disorder of the spins, and in our tests it gave 0.24 to 0.79 times the measured resistivities of seven magnets that are ordered at 300 K, and Fe's current a polarisation of 21%, against 77% measured in a film (arXiv:2412.20531), but no crystal in those tests has f electrons among its bands."}, "notes": ["It's in PBEsol since we don't run r²SCAN's linear response on magnets.", "The remaining notes are on the crystal's structure and ground state.", "r²SCAN binds trivalent Yb too weakly, by about 0.6 eV for each Yb atom beyond its usual error, and divalent YbCl₂ by 0.4, in our tests against measurement. It also puts Yb's filled 4f levels too high, which narrows the gap of a compound of divalent Yb or closes it."], "caution": "The crystal's structure or ground state is in some doubt; see the notes after the results.", "values": {"resistivity_300K_microohm_cm": null}, "structure": {"cell": {"a": 5.532, "c": 2.936}, "sites": [["Yb", "1a", 0, 0, 0], ["Rh", "3g", 0.5, 0, 0.5], ["B", "2c", "1/3", "2/3", 0]], "relaxed_in": "r²SCAN", "starting_structure": "a calculated one from the Materials Project"}, "ground_state": {"method": "r²SCAN", "program": "dft", "energy_above_hull_meV_per_atom": 0, "magnetic_order": "antiferromagnetic", "kind_of_order_is_decided_in_this_method": false}, "notes_on_the_results": {"notes": ["No value is given. PBEsol loses its moments, so the response would be of another state than the ground state's. Either state may be the real one. PBEsol treats the f electrons of Yb as ordinary band electrons, which is wrong where they are nearly localised. Semilocal functionals put Yb's filled 4f levels too high, which makes metals of some of its compounds that are really insulators, and this may be one.", "The remaining notes are on the crystal's structure and ground state.", "The magnetic order is undecided, since the lowest states are too close to rank with confidence. DFT often gives a metal weak moments that the real one lacks, so this one's may not be real.", "Spin–orbit coupling takes the ground state's density of states at the Fermi level from 0.65 to 1.09 per eV per atom. So large a change may come from a sharp peak, and is then unreliable."]}, "run_times": {"this_property": ["PBEsol single point, 3 runs (12 atoms): from 20 s (4×4×4 k-mesh, spin-polarised) to 49 s (9×9×9 k-mesh, spin-polarised) on 4 vCPUs (Intel Xeon), summing to 98 s.", "PBEsol relaxation (12 atoms, 7×7×7 k-mesh, 6 steps): 28 s on 4 vCPUs (Intel Xeon).", "Together these used 8.4 vCPU-minutes."]}}